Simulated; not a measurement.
{"formula": "NbB2", "space_group": "P6/mmm", "property": "relaxed structure and ground state", "method": {"name": "PBE", "program": "VASP 6.6.1", "in_general": "The crystal is relaxed with density functional theory in VASP, a plane-wave PAW code, using PBE, a GGA functional, with spin. DFT starts from a learned potential's guess (PET-MAD or PET-OMat) where that lies near the starting structure, and from the starting structure too where the guess goes far. A few collinear magnetic orders are tried wherever a moment survives, and the relaxation keeps the starting symmetry unless such an order lowers it. All this is at 0 K, for perfectly ordered crystals, without zero-point energy, spin–orbit coupling, a Hubbard U or long-range dispersion forces. VASP gives the energies, forces and stresses, and our own optimiser moves the atoms and the cell, with the stress corrected for the finite cutoff."}, "structure": {"cell": {"a": 3.11, "c": 3.325}, "sites": [["Nb", "1a", 0, 0, 0], ["B", "2d", "1/3", "2/3", 0.5]], "relaxed_in": "PBE", "starting_structure": "a calculated one from the Materials Project", "before_relaxation": {"space_group": "P6/mmm", "cell": {"a": 3.111, "c": 3.345}, "sites": [["Nb", "1a", 0, 0, 0], ["B", "2d", "1/3", "2/3", 0.5]]}}, "values": {"volume_Å3_per_atom": 9.28, "density_g_per_cm3": 6.83, "formation_energy_eV_per_atom": -0.731, "band_gap_eV": 0.0, "magnetic_order": "none"}, "notes_on_the_results": {"notes": ["Relaxed NbB₂: space group P6/mmm, 3 atoms in the primitive cell, 9.28 Å³ per atom, 6.83 g/cm³", "Neighbours: Nb has 12 B at 2.45 Å and 8 Nb (6 at 3.11 and 2 at 3.32 Å). B has 3 B at 1.80 Å and 6 Nb at 2.45 Å.", "Formation energy: −0.731 eV per atom, from bcc Nb (space group Im-3m) and α-rhombohedral B (space group R-3m).", "Magnetism: no moments. No lower state came from starting with parallel spins.", "Band gap (PBE): none, so it is a metal. The density of states at the Fermi level, averaged over about 0.1 eV, is 0.35 per eV per atom."]}, "run_times": {"this_calculation": ["VASP, PBE single point, 3 runs (3 atoms, light settings): from 7 s (10×10×10 k-mesh) to 9 s (10×10×10 k-mesh, spin-polarised) on 16 vCPUs (AMD EPYC), summing to 24 s.", "The learned potential PET-OMat, finite-difference Hessian to precondition DFT's relaxation, 2 runs (3 atoms): 8 to 9 s each on 4 vCPUs (Intel Xeon).", "VASP, PBE relaxation, 2 runs (3 atoms): 20 s (900 k-points, 3 steps) and 23 s (4,624 k-points, 2 steps) on 16 vCPUs.", "VASP, PBE single point with band energies (3 atoms, 2,028 k-points, bands at 317 k-points): 15 s on 16 vCPUs (Intel Xeon).", "Together these used 23 vCPU-minutes."]}}